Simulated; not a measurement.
{"formula": "ScHfTi", "space_group": "P-6m2", "property": "orbital make-up of the electronic states", "method": {"name": "r²SCAN, with Löwdin's projections of the states", "program": "our DFT code", "known_error": "In our tests on 61 crystals, our DFT code and VASP agreed within 0.05 eV on a centre and 1 point on a share nine times in ten, but another choice of orbitals often changes a share by 10 to 60% of itself, and typically moves a centre by 0.1 eV, or by 0.3 for an early metal's d and 0.7 for a metal's p."}, "notes": ["Our DFT code projects the states on free atoms' orbitals, made orthogonal by Löwdin's method, and our own script averages over energy, so counts and shares are approximate.", "A shell's centre is the mean energy of the middle 80% of its filled states, over all its element's atoms, and its marks are the means around their 10% and 90% points. Its count includes its share of the bonds, so a formally empty shell has one too.", "Energies are from the Fermi level, and states are counted down to −17 eV. A shell may have gaps between its marks, so its centre is a mean and needn't be a level. Weight in a distant band can pull a mark far out, and the centre too.", "Densities of states are of both spins, and are converged to about 5%, except beside narrow peaks and in dips. Those at the Fermi level are averaged over about 0.1 eV, so beside a steep edge they take in its tail.", "The rest of the states lies in shells that aren't named, such as most elements' outer s, or in no orbital, as between the atoms. Most metals' empty p shells aren't projected on, so their neighbours' counts and shares take in part of that weight.", "The d shell of Sc is wide enough to take in part of the neighbours' states, so its weight in the filled states and at the Fermi level can be too high.", "These states are calculated without spin–orbit coupling, which would split Hf 5d.", "The remaining notes are on the crystal's structure and ground state.", "r²SCAN can give a metal moments that are too large, or that the real one lacks, and can choose the wrong order."], "values": {"filled_shells": {"Sc 3d": {"electrons_per_atom": 2.0, "centre_eV": -1.11, "lower_mark_eV": -2.6, "upper_mark_eV": -0.2}, "Hf 5d": {"electrons_per_atom": 3.1, "centre_eV": -1.29, "lower_mark_eV": -2.5, "upper_mark_eV": -0.3}, "Ti 3d": {"electrons_per_atom": 2.9, "centre_eV": -0.9, "lower_mark_eV": -2.2, "upper_mark_eV": -0.2}}, "states_at_the_fermi_level_per_eV_per_atom": 0.83, "mean_states_per_eV_per_atom_in_ranges_from_the_fermi_level": {"−1.5 to 0 eV": 1.39, "−0.3 to 0 eV": 1.3, "0 to 0.3 eV": 0.71, "0 to 1.5 eV": 1.11}, "shares_at_the_fermi_level_percent": {"Ti 3d": 37, "Hf 5d": 26, "Sc 3d": 21, "the rest": 16}, "states_at_the_fermi_level_per_eV_per_atom_of_its_element": {"Sc 3d": 0.52, "Hf 5d": 0.65, "Ti 3d": 0.92}}, "structure": {"cell": {"a": 4.854, "c": 3.07}, "sites": [["Sc", "1a", 0, 0, 0], ["Hf", "1d", "1/3", "2/3", 0.5], ["Ti", "1e", "2/3", "1/3", 0]], "relaxed_in": "r²SCAN", "starting_structure": "a calculated one from the Alexandria database"}, "ground_state": {"method": "r²SCAN", "program": "our DFT code", "energy_above_hull_meV_per_atom": 68, "magnetic_order": "ferromagnetic"}, "notes_on_the_results": {"notes": ["Within 1.5 eV of the Fermi level the density of states, per eV and atom and averaged over about 0.1 eV, is highest (2.52) at the upper end of that range. Within 1.5 eV of the Fermi level it is lowest (0.68) at +0.40 eV."]}, "run_times": {"this_property": ["Our DFT code, r²SCAN single point with density of states (3 atoms, 972 k-points, 5,376-point k-mesh for the density of states, spin-polarised): 2.0 min on 4 vCPUs (Intel Xeon)."]}}